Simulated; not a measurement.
{"formula": "Mo3Al2C", "space_group": "P4_132", "property": "phonon spectrum", "method": {"name": "harmonic phonons by finite displacements in r²SCAN", "program": "Our DFT code for the forces and phonopy 4.13 for the interpolation, with our own scripts for the force constants and sums", "known_error": "In our tests of r²SCAN, 11 of 136 crystals with a measured structure had an imaginary mode, and in 7 crystals whose lowest mode was at 20i to 73i cm⁻¹, VASP's lay within 9 cm⁻¹ of it."}, "notes": ["The force constants are from frozen waves at 4 distinct wavevectors, on a superlattice that is at least 13 Å across.", "The electrons are smeared by 0.15 eV, which weakens any anomaly that comes from the Fermi surface.", "The zone's boundary is listed only where a wave doubles the cell.", "In a metal an imaginary mode can depend on the functional: in our test on a compound without moments, one of about 70i cm⁻¹ in r²SCAN was a real 75 in PBEsol.", "The k-points can move a metal's low modes far: in our tests a denser mesh raised one by half in one metal, and made a large imaginary one real in another.", "The dispersion's lines are in the reciprocal axes of the conventional cell, and run from Γ up to the wave that doubles the primitive cell. A point with * is interpolated, which is least sure for the lowest branches, and can make a real mode imaginary. A mode with * that lies below the lowest calculated one may be the interpolation's own error.", "A negative frequency is an imaginary one."], "caution": "Some of these results are doubtful; see the notes after them.", "structure": {"cell": {"a": 6.853}, "sites": [["Mo", "12d", 0.125, 0.2015, 0.4515], ["Al", "8c", 0.0668, 0.0668, 0.0668], ["C", "4a", 0.375, 0.375, 0.375]], "relaxed_in": "r²SCAN", "starting_structure": "a calculated one from the Materials Project"}, "values": {"has_imaginary_modes": true, "most_imaginary_frequency_cm-1": -64, "most_imaginary_at": "M", "highest_frequency_cm-1": 673, "optical_frequencies_at_gamma_cm-1": [-60, -60, -60, 42, 42, 42, 110, 110, 127, 130, 130, 130, 142, 142, 150, 150, 150, 165, 165, 165, 172, 188, 188, 188, 193, 193, 202, 202, 202, 206, 206, 210, 217, 217, 217, 242, 242, 242, 278, 280, 280, 280, 292, 292, 292, 326, 332, 332, 332, 373, 373, 373, 418, 418, 418, 423, 423, 521, 521, 521, 572, 572, 578, 578, 578, 614, 664, 664, 664], "frequencies_at_zone_boundary_cm-1": {"M": [-64, -64, 45, 45, 72, 72, 108, 108, 108, 108, 118, 118, 132, 132, 139, 139, 142, 142, 155, 155, 158, 158, 167, 167, 175, 175, 191, 191, 191, 191, 202, 202, 213, 213, 215, 215, 216, 216, 240, 240, 259, 259, 268, 268, 286, 286, 291, 291, 320, 320, 330, 330, 374, 374, 403, 403, 416, 416, 420, 420, 528, 528, 541, 541, 575, 575, 583, 583, 644, 644, 666, 666], "X": [-49, -49, 15, 15, 79, 79, 86, 86, 93, 93, 111, 111, 133, 133, 143, 143, 151, 151, 160, 160, 161, 161, 164, 164, 177, 177, 185, 185, 190, 190, 201, 201, 204, 204, 212, 212, 215, 215, 240, 240, 259, 259, 277, 277, 288, 288, 290, 290, 322, 322, 340, 340, 361, 361, 406, 406, 418, 418, 422, 422, 534, 534, 539, 539, 564, 564, 589, 589, 636, 636, 671, 671], "R": [39, 39, 39, 39, 88, 88, 88, 88, 113, 113, 113, 113, 126, 126, 126, 126, 134, 134, 134, 134, 173, 173, 173, 173, 178, 178, 178, 178, 202, 202, 202, 202, 217, 217, 217, 217, 247, 247, 247, 247, 249, 249, 249, 249, 290, 290, 290, 290, 320, 320, 320, 320, 393, 393, 393, 393, 415, 415, 415, 415, 543, 543, 543, 543, 567, 567, 567, 567, 653, 653, 653, 653]}, "dispersion_cm-1": {"(ζ, 0, 0)": {"ζ = 0": [-60, -60, -60, 0, 0, 0, 42, 42, 42, 110, 110, 127, 130, 130, 130, 142, 142, 150, 150, 150, 165, 165, 165, 172, 188, 188, 188, 193, 193, 203, 203, 203, 206, 206, 210, 217, 217, 217, 242, 242, 242, 278, 280, 280, 280, 292, 292, 292, 326, 332, 332, 332, 373, 373, 373, 418, 418, 418, 423, 423, 521, 521, 521, 572, 572, 578, 578, 578, 614, 664, 664, 664], "ζ = 1/8*": [-64, -56, -44, 24, 25, 35, 40, 41, 53, 110, 112, 125, 128, 129, 133, 141, 143, 148, 150, 155, 161, 163, 169, 174, 184, 185, 191, 191, 192, 199, 202, 204, 207, 207, 209, 216, 217, 219, 231, 244, 250, 272, 279, 280, 285, 288, 291, 293, 326, 326, 332, 339, 363, 372, 383, 417, 417, 420, 423, 423, 521, 522, 523, 566, 570, 575, 582, 582, 616, 658, 665, 669], "ζ = 1/4*": [-62, -46, -4, 14, 44, 45, 51, 72, 74, 112, 116, 120, 121, 130, 136, 141, 144, 148, 152, 159, 159, 160, 173, 178, 178, 180, 186, 191, 192, 195, 201, 205, 206, 208, 210, 213, 217, 220, 223, 249, 256, 263, 278, 282, 283, 288, 291, 293, 323, 324, 333, 347, 353, 370, 392, 415, 416, 421, 422, 423, 525, 527, 529, 556, 567, 572, 585, 586, 622, 651, 667, 672], "ζ = 1/2": [-49, -49, 15, 15, 79, 79, 86, 86, 93, 93, 111, 111, 133, 133, 143, 143, 151, 151, 160, 160, 161, 161, 164, 164, 177, 177, 185, 185, 190, 190, 201, 201, 204, 204, 212, 212, 215, 215, 240, 240, 259, 259, 277, 277, 288, 288, 290, 290, 322, 322, 340, 340, 361, 361, 406, 406, 418, 418, 422, 422, 534, 534, 539, 539, 564, 564, 589, 589, 636, 636, 671, 671]}, "(ζ, ζ, 0)": {"ζ = 0": [-60, -60, -60, 0, 0, 0, 42, 42, 42, 110, 110, 127, 130, 130, 130, 142, 142, 150, 150, 150, 165, 165, 165, 172, 188, 188, 188, 193, 193, 203, 203, 203, 206, 206, 210, 217, 217, 217, 242, 242, 242, 278, 280, 280, 280, 292, 292, 292, 326, 332, 332, 332, 373, 373, 373, 418, 418, 418, 423, 423, 521, 521, 521, 572, 572, 578, 578, 578, 614, 664, 664, 664], "ζ = 1/6*": [-67, -34, -31, 33, 35, 39, 51, 60, 81, 112, 116, 122, 127, 128, 133, 141, 143, 149, 151, 157, 158, 166, 167, 177, 181, 182, 186, 189, 193, 194, 203, 204, 206, 208, 209, 216, 218, 220, 225, 246, 256, 265, 277, 281, 284, 288, 291, 294, 324, 324, 332, 347, 353, 373, 390, 416, 416, 420, 422, 422, 521, 525, 532, 558, 564, 579, 579, 586, 621, 653, 665, 672], "ζ = 1/4*": [-66, -35, 5, 37, 50, 54, 71, 77, 107, 113, 121, 123, 125, 129, 134, 139, 143, 152, 154, 155, 155, 162, 168, 175, 178, 180, 183, 185, 190, 194, 202, 205, 206, 210, 212, 215, 218, 219, 226, 249, 258, 260, 274, 279, 284, 288, 290, 293, 322, 323, 332, 344, 356, 373, 396, 413, 415, 419, 422, 422, 522, 530, 539, 553, 557, 579, 580, 588, 629, 649, 665, 673], "ζ = 1/2": [-64, -64, 45, 45, 72, 72, 108, 108, 108, 108, 118, 118, 132, 132, 139, 139, 142, 142, 155, 155, 158, 158, 167, 167, 175, 175, 191, 191, 191, 191, 202, 202, 213, 213, 215, 215, 216, 216, 240, 240, 259, 259, 268, 268, 286, 286, 291, 291, 320, 320, 330, 330, 374, 374, 403, 403, 416, 416, 420, 420, 528, 528, 541, 541, 575, 575, 583, 583, 644, 644, 666, 666]}, "(ζ, ζ, ζ)": {"ζ = 0": [-60, -60, -60, 0, 0, 0, 42, 42, 42, 110, 110, 127, 130, 130, 130, 142, 142, 150, 150, 150, 165, 165, 165, 172, 188, 188, 188, 193, 193, 203, 203, 203, 206, 206, 210, 217, 217, 217, 242, 242, 242, 278, 280, 280, 280, 292, 292, 292, 326, 332, 332, 332, 373, 373, 373, 418, 418, 418, 423, 423, 521, 521, 521, 572, 572, 578, 578, 578, 614, 664, 664, 664], "ζ = 1/8*": [-67, -41, -29, 31, 37, 40, 43, 56, 76, 114, 114, 123, 128, 129, 132, 141, 143, 149, 150, 155, 162, 163, 166, 178, 180, 184, 187, 189, 193, 195, 203, 205, 206, 208, 209, 216, 218, 220, 228, 245, 255, 267, 277, 281, 284, 288, 290, 294, 324, 325, 332, 345, 354, 374, 388, 416, 416, 420, 422, 423, 522, 522, 531, 559, 566, 577, 581, 586, 620, 655, 664, 672], "ζ = 1/4*": [-54, -26, 31, 37, 60, 67, 71, 74, 112, 119, 120, 127, 127, 131, 131, 140, 142, 146, 149, 152, 159, 165, 168, 174, 175, 177, 178, 187, 190, 192, 200, 201, 213, 213, 213, 216, 218, 227, 228, 250, 251, 263, 270, 274, 285, 289, 290, 293, 320, 321, 330, 338, 363, 377, 397, 411, 414, 419, 420, 421, 525, 530, 542, 551, 560, 574, 580, 586, 634, 649, 662, 671], "ζ = 1/2": [39, 39, 39, 39, 88, 88, 88, 88, 113, 113, 113, 113, 126, 126, 126, 126, 134, 134, 134, 134, 173, 173, 173, 173, 178, 178, 178, 178, 202, 202, 202, 202, 217, 217, 217, 217, 247, 247, 247, 247, 249, 249, 249, 249, 290, 290, 290, 290, 320, 320, 320, 320, 393, 393, 393, 393, 415, 415, 415, 415, 543, 543, 543, 543, 567, 567, 567, 567, 653, 653, 653, 653]}}, "density_of_states": {"bin_width_cm-1": 40, "percent_of_modes": [2, 4, 6, 13, 13, 12, 7, 7, 5, 3, 8, 0, 0, 6, 5, 1, 5], "percent_imaginary": 3.1}, "mean_frequency_cm-1": null, "zero_point_energy_meV_per_atom": null, "vibrational_entropy_J_per_K_mol_atoms": null, "isochoric_heat_capacity_J_per_K_mol_atoms": null}, "ground_state": {"method": "r²SCAN", "program": "our DFT code", "energy_above_hull_meV_per_atom": 61, "magnetic_order": "none"}, "notes_on_the_results": {"notes": ["The imaginary modes weren't calculated again with more k-points, although too few can make one where the bands are steep.", "There are imaginary modes at 3 of the 4 wavevectors that were calculated. The lowest calculated mode is 64i cm⁻¹ at M. It has 93% of its kinetic energy on Mo. Mo moves furthest. So the crystal, as calculated, would distort at 0 K, unless zero-point motion prevents it. Heat can make such a structure stable, which harmonic phonons can't show.", "The sums over the modes don't count as values, since they need every mode to be real. With every imaginary mode, which is 3.1% of all, taken as a real one of the same size, the sums over the zone give a mean frequency of 275 cm⁻¹, a zero-point energy of 51.1 meV per atom, and at 298 K an entropy of 25.8 and a heat capacity of 21.0 J/(K·mol of atoms). The lowest gap in the spectrum runs from 294 to 319 cm⁻¹."]}, "run_times": {"this_property": ["Our DFT code, r²SCAN single point, 31 runs: from 23 s (24 atoms, 432 k-points) to 9.4 min (48 atoms, 6×6×6 k-mesh) on 16 vCPUs, summing to 2.7 h.", "phonopy, phonon spectrum and thermal properties from given force constants (24 atoms): 2 s on 4 vCPUs (AMD EPYC).", "phonopy, phonon density of states from given force constants (24 atoms): 2 s on 4 vCPUs (AMD EPYC).", "phonopy, phonon dispersion from given force constants (24 atoms): 2 s on 4 vCPUs (AMD EPYC).", "Together these used 43 vCPU-hours."]}}